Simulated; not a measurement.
{"formula": "Na3Cd2AsO6", "space_group": "C2/m", "property": "point defect", "of": {"defect": "interstitial O"}, "method": {"name": "HSE06 supercell at one k-point, with the atoms held where r²SCAN left them after a search in PBEsol, and corrected for its size", "program": "VASP 6.6.1, with our DFT code for the band gap and the permittivities, and pydefect 0.10.1 for the correction"}, "notes": ["Charges from +2 to −2 were calculated, in a supercell of 72 atoms whose images lie 9.6 Å apart. There, at one mean-value k-point, away from Γ, VASP relaxed 16 defect structures with PBEsol, and then, with r²SCAN, the best at each charge that the defect held. A relaxation stops, often at its first step in the second functional, once it is predicted to gain under 4 meV more in the first or 8 meV in the second, and that gain is counted. One that runs out of steps may have up to 50 meV left. The size correction (after Kumagai and Oba) uses a static permittivity of 8.1 to 16.6 by axis.", "VASP then ran HSE06 on six of the defect's structures and on the perfect cell, with the atoms held. Those are the states that were stable in r²SCAN or might become so, and the hybrid hasn't tested any other charge. The valence-band top is the perfect cell's highest level, moved by r²SCAN's step from its k-point to the true top, and the gap of 3.0 eV is HSE06's by our DFT code.", "Only its likeliest places were calculated, so a lower one may have been missed.", "The remaining notes are on the crystal's structure and ground state.", "The gap of an oxide of Zn, Cd, In or tetravalent Sn in r²SCAN is often half the real one."], "caution": "Some of these results are doubtful; see the notes after them.", "structure": {"cell": {"a": 5.585, "b": 9.633, "c": 5.664, "beta": 110.02}, "sites": [["Na", "2a", 0, 0, 0], ["Na", "4g", 0, 0.3356, 0], ["Cd", "4h", 0, 0.1672, 0.5], ["As", "2d", 0, 0.5, 0.5], ["O", "4i", 0.2926, 0, 0.6979], ["O", "8j", 0.2076, 0.3612, 0.7089]], "relaxed_in": "r²SCAN", "starting_structure": "a calculated one from the Open Quantum Materials Database"}, "values": {"stable_charges": null, "transition_levels": null}, "ground_state": {"method": "r²SCAN", "program": "our DFT code", "energy_above_hull_meV_per_atom": 96, "magnetic_order": "none"}, "notes_on_the_results": {"notes": ["Its levels in HSE06 aren't settled, since not every run finished soundly.", "Counting from the valence-band top, the study from r²SCAN's energies, in the same gap, has (+1/0) at 1.01 eV; (0/−1) at 2.69 eV.", "These further numbers aren't settled. By HSE06's own states, at +1, 0, −1 and −2, (+1/0) lies 0.84 eV above the valence-band top, (0/−1) lies 0.06 eV below the conduction-band bottom and (−1/−2) lies 0.32 eV inside the conduction band."], "on_the_method": {"known_error": "This sort of defect wasn't checked systematically, but donors' levels deeper than 0.1 eV were 0.3 eV from measured ones on average, and anion vacancies' 0.5 eV."}}, "run_times": {"this_property": ["Our DFT code, r²SCAN single point (12 atoms, 4×4×4 k-mesh): 8 s on 4 vCPUs (Intel Xeon).", "Our DFT code, HSE06 single point with band energies (12 atoms, 4×4×4 k-mesh, bands at 2 k-points): 63 s on 16 vCPUs (Intel Xeon).", "Our DFT code, r²SCAN single point with band energies (12 atoms, 135 k-points, bands at 4 k-points): 12 s on 4 vCPUs (Intel Xeon).", "Our DFT code, r²SCAN DFPT Γ-point phonons, permittivity and Born charges with their ground state (12 atoms, 96 k-points, further k-points of its own for the field's response): 64 s on 16 vCPUs (Intel Xeon).", "pydefect, finite-size charge corrections, 26 runs: 2 to 5 s each on 4 vCPUs (AMD EPYC), summing to 79 s.", "Its runs, timed or not, include those on the perfect crystal, and the semilocal search for the defect's structures."]}}